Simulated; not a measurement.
{"formula": "La2Pd3P4", "space_group": "P-4m2", "property": "plasma frequency and Fermi velocity", "method": {"name": "r²SCAN", "program": "The DFT code and BoltzTraP2 26.3.1", "known_error": "In our tests on 28 metals, its plasma frequencies missed the measured ones by 13% in the median and were mostly too high, most of all in the magnets Fe and FeSn, at 1.7 and 2.6 times the measured."}, "notes": ["BoltzTraP2 interpolated the bands from 126 irreducible k-points. The sums over the Fermi surface are at 300 K, without spin–orbit coupling. The plasma frequency is Drude's, unscreened. All electrons are taken to have one mean free path λ, which isn't calculated. Correlations that make electrons heavier are left out."], "structure": {"cell": {"a": 4.194, "c": 9.705}, "sites": [["La", "2g", 0, 0.5, 0.2657], ["Pd", "1a", 0, 0, 0], ["Pd", "1b", 0.5, 0.5, 0], ["Pd", "1c", 0.5, 0.5, 0.5], ["P", "2g", 0, 0.5, 0.635], ["P", "2g", 0, 0.5, 0.8645]], "relaxed_in": "r²SCAN", "starting_structure": "a calculated one, made by putting other elements into a structure from the Materials Project or the Crystallography Open Database and relaxing it with the learned potential PET-OMat"}, "values": {"plasma_frequency_eV": 3.38, "rms_fermi_velocity_1e5_m_per_s": 4.89, "resistivity_times_mean_free_path_1e-16_ohm_m2": 22.8, "lowest_plasma_frequency_eV": 2.19, "highest_plasma_frequency_eV": 3.84, "resistivity_times_mean_free_path_along_best_axis_1e-16_ohm_m2": 18.3, "resistivity_times_mean_free_path_along_worst_axis_1e-16_ohm_m2": 44.8}, "ground_state": {"method": "r²SCAN", "program": "dft", "energy_above_hull_meV_per_atom": 9, "magnetic_order": "none"}, "notes_on_the_results": {"notes": ["The plasma frequency is 3.84 eV in the ab plane and 2.19 along c, with a root mean square of 3.38. On their own k-mesh, these sums have 0.35 states per eV and atom at the Fermi level.", "The resistivity times λ is 18.3 × 10⁻¹⁶ Ω m² in the ab plane and 44.8 along c, with a harmonic mean of 22.8."]}, "run_times": {"this_property": ["r²SCAN single point with band energies (9 atoms, 256 k-points, bands at 56 k-points): 28 s on 4 vCPUs (AMD EPYC).", "r²SCAN single point with band energies, 2 runs (9 atoms, 256 k-points): 12 s (bands at 126 k-points) and 23 s (bands at 320 k-points) on 16 vCPUs (AMD EPYC).", "BoltzTraP2, band interpolation and Boltzmann transport, 2 runs (9 atoms, 4 bands): 4 s (56 irreducible k-points) and 4 s (126 irreducible k-points) on 4 vCPUs (AMD EPYC).", "Together these used 12 vCPU-minutes."]}}